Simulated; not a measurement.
{"property": "binding energies and charge levels of a defect pair", "host": "wurtzite ZnO", "formula": "ZnO", "space_group": "P6_3mc", "defect": "Na on a site of Zn next to an interstitial Zn", "symbol": "Na_Zn–Zn_i", "method": "The defects' values and the gaps are calculated by DFT, and not measured. The main ones are the hybrid HSE06's, with PBE0's and r²SCAN's beside them where those were obtained. The program is the DFT code, a plane-wave PAW code, at 420 eV, with one mean-value k-point in each supercell. In every functional the cell is held at r²SCAN's lattice, and the host's sites and the distances between them are r²SCAN's. At each charge r²SCAN relaxed many starts in the small cell (sites, bonds made or broken, spins and random moves), and the best of those in the main cell. HSE06 then relaxed the best few at the charges that might be stable, with further starts where a carrier might settle on one atom. PBE0, whose gap is wider, relaxed HSE06's lowest states again. Charged cells have Kumagai and Oba's correction (Phys. Rev. B 89, 195205), by our own code, with the static permittivity. Band edges are the perfect crystal's in the same functional, a hybrid's from a coarse mesh plus r²SCAN's change to a fine one, and they aren't shifted to the measured gap. As a check of the size, r²SCAN's lowest structures were relaxed again in the large cell. There is no spin–orbit coupling, dispersion term or vibrational energy. Each run's spin is collinear and fixed. Open shells with no net spin were tried only on dangling bonds in a covalent crystal, or where some moments had turned over by themselves. Holes on separate anions were mostly tried only with parallel spins, so their net spin is undecided.", "known_error": "Against 60 measured levels of pairs, most of them in Si and none a deep one in an oxide, this method's HSE06 missed by 0.09 eV on average and by at most 0.42, so close levels or spins may be in the wrong order, and 14 of the 60 came out metastable or at or beyond a band's edge. Against 18 measured binding energies HSE06 missed by 0.21 eV on average and by at most 0.74, nearly always binding too strongly. Other functionals' values weren't checked against measurements. Levels in wide-gap oxides and nitrides are probably less sure, since they move with the share of exact exchange. The large cell moved about 95% of r²SCAN's levels and bindings by 0.09 eV or less, though it tends to move a layered host's further. Searching 61 defects again, with three times the random moves, found a lower state in HSE06 for 5 of them, by 0.2 to 0.5 eV, and at 7 of 183 stable charges.", "definitions": "The two parts are nearest neighbours of their kinds of site, and an interstitial lies beside its partner or on an atom beside it. A binding energy is the separate parts' energy less the pair's, so it's positive where they attract. At a fixed charge the parts share it in the cheapest way that their counted states allow, which may leave a hole (h⁺) or an electron (e⁻) to the crystal. At a given Fermi level each has its own stable charge, and electrons come and go at that level. A neutral defect is the lowest of its neutral state and its charged ones with their carriers given to the crystal, at the band's edge or self-trapped. Each charge has the lowest sites, shape and spin that were found for it, so a level may join states on unlike sites. Levels are thermodynamic. Stable charges, structures and unlabelled values are HSE06's. A level at or just beyond an edge is of a localised state, and may lie inside the real gap, above all where HSE06's is too narrow. Another functional's values are for the same charges, from its own valence band, and may lie outside its own gap. They're left out where no such state was obtained in it, or its lowest isn't counted. A state isn't counted if a carrier has over 30% of its weight spread on the far half of the atoms, so shallow, hydrogen-like levels are missing, and such a donor or acceptor shows as charged across the gap. Nor is one in which the host breaks down at an extreme charge, by joining its anions with more holes than the parts bring or by further atoms leaving their sites, though most that have a milder charge's shape do count, as do most pairs with v_O at +2. Such states weren't searched in full. A state's energy is its cell's less the perfect cell's, with its electrons exchanged at the valence band's top and no reservoir for its atoms. Its nearest atoms are in Å from its middle. An atom's moment is the spin in its share of the cell, which can be a neighbour's dangling bond's. A small v is a vacancy.", "notes_with_values_in_HSE06_unless_they_name_another_method": ["Some of these results are doubtful; see the notes after them."], "band_gap_eV": {"HSE06": 2.53, "PBE0": 3.21, "r2SCAN": 1.24}, "binding_energies": {"at_fixed_charge": [{"reaction": "Na_Zn(-1) + Zn_i(+2) → Na_Zn–Zn_i(+1)", "binding_eV": {"HSE06": 2.36, "PBE0": 2.37, "r2SCAN": 2.22, "r2SCAN_in_the_large_cell": 2.22}}], "by_fermi_level_in_HSE06": [{"fermi_level": "the valence band's top", "reaction": "Na_Zn(-1) + Zn_i(+2) → Na_Zn–Zn_i(+1)", "binding_eV": {"HSE06": 2.36}}, {"fermi_level": "mid-gap", "reaction": "Na_Zn(-1) + Zn_i(+2) → Na_Zn–Zn_i(+1)", "binding_eV": {"HSE06": 2.36}}, {"fermi_level": "the conduction band's bottom", "reaction": "Na_Zn(-1) + Zn_i(+2) → Na_Zn–Zn_i(+1)", "binding_eV": {"HSE06": 2.36}}], "between_neutral_defects_in_HSE06": {"binding_eV": {"HSE06": 4.89}, "with_their_carriers_in_the_crystal": ["Na_Zn–Zn_i(+1)", "Na_Zn(-1)", "Zn_i(+2)"]}}, "stable_charges_in_HSE06": [1], "charge_transition_levels": [], "parts_alone": {"Na_Zn": {"stable_charges_in_HSE06": [-1], "charge_transition_levels": []}, "Zn_i": {"stable_charges_in_HSE06": [2], "charge_transition_levels": []}}, "states": [{"method": "HSE06", "charge": 1, "stable_for_fermi_levels_eV": [0.0, 2.53], "net_spin_μB": 0, "structure": "One Na lies between the sites, with 6 O at 2.15 to 2.33 Å and 6 Zn at 2.35 to 2.64 Å.", "energy_eV": {"HSE06": -1487.656}, "of_which_Kumagai_Oba_correction_eV": 0.26, "nearest_atoms": ["Na 0.00 0.00 0.00", "O 0.00 1.87 1.06", "O 1.62 -0.94 1.06", "O -1.62 -0.94 1.06", "O 1.57 0.91 -1.46", "O 0.00 -1.81 -1.47", "O -1.57 0.91 -1.46", "Zn 1.83 -1.06 -1.02", "Zn -1.83 -1.06 -1.02", "Zn 0.00 2.12 -1.02", "Zn 0.00 -1.94 1.78", "Zn 1.68 0.97 1.79", "Zn -1.68 0.97 1.79"]}], "search": {"charges_tried": [-1, 0, 1, 2], "r2SCAN_relaxations_in_the_small_cell": 212, "r2SCAN_relaxations_in_the_main_cell": 6, "HSE06_relaxations": 5}, "host_crystal": {"lattice": "relaxed in r²SCAN", "primitive_cell_Å": ["3.2351 0.0000 0.0000", "-1.6176 2.8017 0.0000", "0.0000 0.0000 5.2112"], "atoms_Å": ["Zn 0.0000 1.8678 5.2096", "Zn 1.6176 0.9339 2.6040", "O 0.0000 1.8678 1.9767", "O 1.6176 0.9339 4.5823"], "static_permittivity_in_r2SCAN_xx_yy_zz": [8.8, 8.8, 9.7], "supercells": {"small": {"atoms": 72, "nearest_image_Å": 10}, "main": {"atoms": 140, "nearest_image_Å": 12.4, "matrix": [[2, 4, -1], [1, -3, -1], [-4, -3, -1]], "k_point": [0.23, -0.23, 0.25]}, "large": {"atoms": 280, "nearest_image_Å": 16}}}, "notes_on_the_results": {"notes_with_values_in_HSE06_unless_they_name_another_method": ["Na_Zn–Zn_i(+1) is simply an interstitial Na, since the Zn has taken the site back, so its binding is the gain from that exchange.", "Na_Zn(+1) has a state whose carrier is too diffuse for this cell (37% of it is on the far half of the atoms), which isn't counted. As the cell gives it, it would be stable by up to 0.08 eV, so a level near that band may be missing.", "Na_Zn(0) has a state whose carrier is too diffuse for this cell (36% of it is on the far half of the atoms), which isn't counted. As the cell gives it, it would be stable by up to 0.20 eV, so a level near that band may be missing.", "HSE06 localised no hole on Na_Zn, so a deep level is probably missing. Published DFT with a correction for holes (Lany and Zunger, 2009, arXiv:0905.0018) puts the hole on one O, and (0/-1) at 0.79 eV above the valence band. If so, bindings between neutral defects or at a Fermi level under that one may be off by up to that much."]}, "run_times": ["search of many r²SCAN relaxations, four at a time, in the small cell, 7 runs (72 to 73 atoms): 681 to 1,074 s each on 16 vCPUs (AMD EPYC).", "r²SCAN relaxation, in the main cell, 7 runs: 40 to 101 s each on 8 vCPUs (AMD EPYC).", "HSE06 band edges, in the primitive cell (4 atoms): 8 s on 32 vCPUs (AMD EPYC).", "r²SCAN band edges, in the primitive cell, 2 runs (4 atoms): 5 to 10 s each on 32 vCPUs (AMD EPYC).", "HSE06 relaxation, in the main cell, 6 runs: 5 to 25 s each on one H100.", "r²SCAN relaxation, in the large cell: 57 s on 32 vCPUs (AMD EPYC).", "r²SCAN relaxation, in the large cell: 6 s on one H100.", "PBE0 relaxation, in the main cell, 2 runs: 5 to 6 s each on one H100.", "PBE0 band edges, in the primitive cell (4 atoms): 7 s on 32 vCPUs (AMD EPYC)."]}